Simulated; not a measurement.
{"formula": "La3SbO3", "space_group": "C2/m", "property": "spin–orbit splittings at the band edges", "method": {"name": "r²SCAN with spin–orbit coupling", "program": "dft", "known_error": "In our tests on 11 semiconductors with no atom heavier than tellurium, r²SCAN's split-off energies were typically 5% under the measured ones (in Carrier and Wei, arXiv:cond-mat/0403409), while its gaps are usually too narrow, and its spin splittings have had only one test against measurement (Sakano et al., arXiv:1205.3005)."}, "notes": ["The bands, and so the gap, were made self-consistent with spin–orbit coupling, with no atom moved.", "The crystal has an inversion, which with time reversal keeps every level twofold, so no band's spins are split.", "Coordinates of k are in the reciprocal axes of the conventional cell."], "values": {"r²SCAN_gap_without_the_coupling_eV": 0.99, "r²SCAN_gap_with_the_coupling_eV": 0.96, "valence_top_at": "Γ", "conduction_bottom_at": "near k = (0.99, 0.18, 0)", "valence_spin_splitting_meV": 0, "valence_spin_splitting_coefficient_α_eV_Å": 0, "conduction_spin_splitting_meV": 0, "conduction_spin_splitting_coefficient_α_eV_Å": 0}, "structure": {"cell": {"a": 13.896, "b": 4.123, "c": 12.378, "beta": 118.66}, "sites": [["La", "4i", 0.1192, 0, 0.4443], ["La", "4i", 0.128, 0, 0.8989], ["La", "4i", 0.3463, 0, 0.7934], ["Sb", "4i", 0.377, 0, 0.3171], ["O", "4i", 0.0639, 0, 0.2022], ["O", "4i", 0.3105, 0, 0.5891], ["O", "4i", 0.3393, 0, 0.9883]], "relaxed_in": "r²SCAN", "starting_structure": "a measured one from the Crystallography Open Database"}, "ground_state": {"method": "r²SCAN", "program": "dft", "energy_above_hull_meV_per_atom": 0, "magnetic_order": "none"}, "notes_on_the_results": {"notes": ["Without the coupling, neither edge is a threefold level that lies clear of the other bands, so no split-off energy is given.", "The remaining notes are on the crystal's structure and ground state.", "At its size, the gap in r²SCAN is typically 20 to 40% too narrow, by our tests, and can be under half the real one."]}, "run_times": {"this_property": ["r²SCAN+SOC single point with band energies (14 atoms, 54 k-points, with a search for the band edges): 5.2 min on 16 vCPUs (AMD EPYC)."]}}